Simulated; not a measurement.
{"material": "amorphous SiO₂/largely crystalline HfO₂ with an oxide layer of 75% Sn and 25% Sc", "family": "dipole layers between amorphous silica and largely crystalline hafnia", "design": {"dopant": "Sc", "codopant": "Sn", "share": 75}, "added_cations_1e14_per_cm2": {"Sc": 1.81, "Sn": 5.44}, "method": "Learned potentials made this structure. NEP89 quenched the two films, and PET-MAD relaxed them, and then, with every mass set to 25 u, melted the middle of the stack at 5000 K, held it at 3200 K for 4.5 ps, cooled it to 1400 K in 9 ps and then to 100 K, and relaxed it. r²SCAN at 500 eV (PAW, Γ point, dipole correction) then relaxed it for up to 12 steps, towards 0.12 eV/Å. Atoms tagged 0 stayed where the potentials put them, and those tagged 2 moved as one body. The undoped stacks' and crystalline oxides' values were calculated beforehand in the DFT code, with the same PAW files. A threshold shift is the vacuum step of a blank, which is the same stack with a layer of HfO₂, less this stack's.", "check_against_measurements": "This method missed its check: for six elements, differences between mean shifts were 0.32 V off, where 0.25 was allowed and predicting no change gives 0.44. That supports a large change's direction, and not its size. The other quantities are unchecked. Measured with Sc alone, in other stacks: −0.05 V for a whole film of its oxide, with fixed charge taken out (Adachi et al., ECS Transactions 11(4), 157, 2007). No measured shift was compared for Sn.", "limits": "There is no silicon channel, gate metal or fixed charge, and the layer was put at the interface by hand. The potentials have no explicit long-range electrostatics. PET-MAD's energies favour large dipoles more than r²SCAN's do, so it probably exaggerates differences between layers. The slab's free faces can set its gap. The melt's height is fixed by an assumed volume for each oxide, which the added thickness mostly repeats.", "note": "This is one small glass. Its step scatters from glass to glass by 0.6 to 1.2 V, depending on the layer, so only the mean of many is a prediction. A state's shares are as the DFT code divides it among the atoms, and another division would give other shares.", "zero_of_the_shifts": "The blank only adds HfO₂ to HfO₂, which should shift nothing, yet its vacuum step lies 0.26 ± 0.05 V from that of the stack with no layer, for an unknown cause. So the zero of these shifts is unsure by about that much, and those from the blank were mostly more negative than the measured ones. This layer's mean shift is negative from the blank and positive from the stack with no layer, so the calculation doesn't show which way it moves a threshold.", "threshold_shift_of_all_cells_V": {"mean": -0.063, "standard_error": 0.071, "cells": 120, "mean_from_the_stack_with_no_layer": 0.221}, "r2SCAN": {"vacuum_step_hafnia_less_silica_eV": -2.086, "slab_gap_eV": 2.681, "highest_filled_state_shares": {"O": 0.95, "Si": 0.03, "Hf": 0.0, "Sc": 0.01, "Sn": 0.0}, "lowest_empty_state_shares": {"O": 0.57, "Si": 0.01, "Hf": 0.06, "Sc": 0.01, "Sn": 0.36}, "threshold_shift_V": 1.17, "largest_force_left_eV_per_angstrom": 0.079, "dopants": {"Sc": {"effective_coordination_number": 4.7, "oxygen_bond_angstrom": 2.108, "share_of_its_oxygens_on_Si": 0.44, "share_of_its_oxygens_on_Hf": 0.44}, "Sn": {"effective_coordination_number": 4.9, "oxygen_bond_angstrom": 2.027, "share_of_its_oxygens_on_Si": 0.39, "share_of_its_oxygens_on_Hf": 0.43}}, "Si_O_Si_bridges": 42, "oxygens_on_one_Si": 12, "O_O_bonds": 0}, "structure_from_the_learned_potentials": {"cell_angstrom": [10.5, 10.5, 30.0], "elements": "O O O O O O O O O O Si O O Si O Si O Si Si Si O O Si O Si Si O O O O O O O O O Si Si Si Si O O O O Si Si Si Si O O O O O O Si O Si Si Si O Si Si O O O Si O O O O O O O O O Hf O O Hf O O O O Hf Hf O Hf Hf O O O O O O O Hf Hf Hf O O O Hf O O O O Hf O O O O O Hf Hf O O O O Hf O O O Hf Hf O O Hf Hf O O O Hf O Hf O O Hf Hf O Hf O Hf O O O O O Sc Sn Sn O O O O Sn Sn O O O O Sc O O O O O Sn Sn", "tags": "11111101011001100110110011000111111010000000110010101101010001010100000021221212222211112112111112211221111222121222221121212211222221111121221111111111111111111111111", "positions_angstrom": [[0.232, 2.903, 11.636], [6.48, 5.864, 12.816], [9.192, 9.828, 11.09], [1.067, 0.574, 10.624], [10.009, 5.357, 11.488], [2.807, 2.136, 17.134], [4.453, 9.65, 7.193], [5.994, 2.668, 17.458], [8.537, 1.467, 6.744], [8.208, 6.994, 10.955], [3.162, 7.14, 12.288], [7.376, 3.233, 5.431], [0.946, 4.693, 7.433], [2.804, 2.023, 13.603], [2.996, 0.408, 13.815], [6.876, 3.673, 9.354], [5.668, 2.308, 6.956], [4.104, 9.709, 13.762], [1.427, 2.16, 10.832], [7.638, 4.477, 6.472], [7.641, 4.556, 10.44], [7.001, 2.11, 9.707], [7.037, 1.801, 6.216], [3.736, 7.984, 9.252], [8.863, 4.748, 14.744], [10.28, 10.256, 9.999], [4.227, 7.091, 6.845], [0.634, 2.072, 7.024], [2.06, 8.692, 7.326], [9.127, 3.815, 13.446], [0.913, 5.05, 13.526], [3.822, 6.307, 11.027], [5.503, 10.492, 13.631], [7.977, 0.439, 13.04], [9.954, 8.922, 13.421], [10.15, 5.696, 7.456], [8.681, 9.527, 12.616], [1.544, 3.213, 7.762], [5.978, 0.838, 9.603], [6.539, 0.26, 5.839], [0.088, 8.867, 9.158], [5.784, 6.479, 8.821], [7.687, 3.846, 7.97], [4.573, 2.698, 8.082], [6.954, 7.184, 12.009], [4.829, 7.089, 10.019], [0.469, 8.68, 7.576], [9.09, 5.178, 6.331], [5.841, 7.823, 11.008], [5.279, 3.87, 8.996], [2.27, 4.531, 16.436], [10.352, 9.984, 6.801], [2.644, 2.268, 11.947], [6.437, 0.913, 12.661], [9.738, 0.863, 8.931], [10.431, 4.182, 12.549], [5.798, 6.813, 7.214], [8.848, 5.649, 10.401], [4.536, 1.378, 9.038], [9.944, 0.983, 7.33], [3.575, 8.362, 7.663], [7.489, 8.441, 12.868], [6.461, 5.6, 6.385], [9.835, 4.24, 16.001], [6.073, 9.755, 7.056], [1.354, 2.328, 14.366], [9.519, 5.755, 8.95], [6.605, 8.215, 6.904], [3.15, 3.108, 7.421], [6.627, 10.364, 8.471], [1.504, 2.949, 9.35], [10.481, 7.232, 7.059], [4.638, 1.335, 22.752], [1.084, 5.244, 18.978], [1.136, 8.056, 24.141], [1.133, 9.31, 22.558], [4.615, 7.67, 18.8], [6.384, 5.472, 23.041], [2.781, 9.821, 17.301], [1.138, 6.585, 22.754], [6.384, 4.097, 24.511], [8.132, 9.312, 22.558], [9.885, 5.474, 23.041], [4.637, 2.805, 24.143], [10.133, 2.149, 17.374], [1.034, 3.932, 20.499], [9.962, 1.32, 19.284], [9.827, 5.256, 20.916], [8.135, 6.588, 22.751], [4.832, 10.274, 18.68], [8.081, 2.36, 18.926], [1.139, 4.059, 22.561], [1.466, 2.253, 19.558], [6.475, 8.0, 20.683], [2.918, 6.416, 18.996], [1.128, 9.058, 20.444], [2.824, 0.87, 18.815], [2.887, 1.657, 24.569], [2.885, 4.098, 24.52], [9.903, 7.891, 20.676], [8.063, 3.902, 20.433], [9.881, 1.659, 24.568], [2.887, 6.909, 24.569], [6.39, 5.165, 20.865], [8.472, 7.751, 18.582], [4.607, 8.81, 17.082], [6.52, 9.101, 16.592], [6.385, 9.349, 24.516], [8.136, 1.34, 22.743], [4.636, 6.587, 22.75], [2.801, 7.793, 20.517], [9.883, 0.222, 23.042], [4.779, 3.994, 20.442], [6.384, 6.906, 24.568], [9.885, 6.908, 24.567], [4.642, 9.312, 22.556], [4.633, 4.06, 22.56], [2.885, 0.223, 23.041], [0.997, 7.698, 18.58], [8.168, 10.39, 18.774], [1.134, 1.335, 22.758], [4.764, 8.945, 20.424], [4.637, 8.056, 24.141], [9.848, 10.467, 20.915], [2.886, 9.35, 24.51], [8.135, 2.806, 24.137], [6.228, 1.369, 19.203], [6.379, 0.009, 20.826], [8.136, 4.064, 22.555], [6.39, 1.656, 24.566], [8.135, 8.057, 24.142], [9.884, 4.1, 24.512], [6.388, 0.22, 23.04], [2.913, 4.976, 20.863], [4.285, 2.168, 19.567], [9.873, 6.427, 19.231], [8.11, 9.022, 20.455], [8.538, 4.907, 18.654], [1.135, 2.808, 24.145], [6.406, 2.706, 20.69], [2.886, 5.47, 23.046], [9.88, 9.35, 24.514], [10.058, 9.375, 16.374], [4.178, 4.786, 18.614], [2.888, 10.377, 20.745], [6.265, 2.5, 12.901], [8.213, 3.502, 17.184], [2.97, 6.007, 15.289], [1.33, 8.571, 16.753], [3.066, 7.167, 16.995], [3.933, 2.98, 14.304], [4.089, 8.841, 15.15], [1.578, 7.367, 12.125], [0.168, 7.057, 13.462], [8.326, 9.123, 17.177], [4.791, 5.079, 15.675], [3.783, 8.628, 12.589], [9.077, 6.326, 14.464], [3.615, 6.128, 13.49], [5.756, 4.215, 13.796], [5.969, 0.361, 11.147], [7.42, 4.273, 15.36], [0.92, 10.365, 18.903], [1.342, 7.338, 15.15], [9.811, 2.775, 20.691], [4.248, 3.563, 16.854], [1.014, 2.985, 16.174]]}, "structure_after_r2SCAN": {"cell_angstrom": [10.5, 10.5, 30.0], "elements": "O O O O O O O O O O Si O O Si O Si O Si Si Si O O Si O Si Si O O O O O O O O O Si Si Si Si O O O O Si Si Si Si O O O O O O Si O Si Si Si O Si Si O O O Si O O O O O O O O O Hf O O Hf O O O O Hf Hf O Hf Hf O O O O O O O Hf Hf Hf O O O Hf O O O O Hf O O O O O Hf Hf O O O O Hf O O O Hf Hf O O Hf Hf O O O Hf O Hf O O Hf Hf O Hf O Hf O O O O O Sc Sn Sn O O O O Sn Sn O O O O Sc O O O O O Sn Sn", "tags": "11111101011001100110110011000111111010000000110010101101010001010100000021221212222211112112111112211221111222121222221121212211222221111121221111111111111111111111111", "positions_angstrom": [[0.097, 2.812, 11.476], [6.429, 5.809, 12.769], [9.016, 9.892, 11.009], [1.022, 0.491, 10.614], [9.956, 5.3, 11.555], [2.329, 1.677, 16.824], [4.453, 9.65, 7.193], [5.582, 2.144, 17.03], [8.537, 1.467, 6.744], [8.255, 6.984, 11.04], [3.022, 6.935, 12.069], [7.376, 3.233, 5.431], [0.946, 4.693, 7.433], [2.466, 1.682, 13.494], [2.638, 0.074, 13.533], [6.876, 3.673, 9.354], [5.668, 2.308, 6.956], [3.85, 9.483, 13.492], [1.352, 2.084, 10.754], [7.638, 4.477, 6.472], [7.625, 4.574, 10.439], [6.993, 2.116, 9.748], [7.037, 1.801, 6.216], [3.736, 7.984, 9.252], [8.643, 4.581, 14.593], [10.21, 10.232, 9.986], [4.227, 7.091, 6.845], [0.634, 2.072, 7.024], [2.06, 8.692, 7.326], [9.025, 3.642, 13.33], [0.908, 4.78, 13.49], [3.775, 6.131, 10.843], [5.211, 10.366, 13.495], [7.777, 0.388, 13.055], [9.862, 8.856, 13.184], [10.15, 5.696, 7.456], [8.529, 9.529, 12.531], [1.544, 3.213, 7.762], [5.978, 0.838, 9.603], [6.539, 0.26, 5.839], [0.088, 8.867, 9.158], [5.784, 6.479, 8.821], [7.687, 3.846, 7.97], [4.573, 2.698, 8.082], [6.903, 7.139, 12.005], [4.798, 7.037, 9.98], [0.469, 8.68, 7.576], [9.09, 5.178, 6.331], [5.805, 7.738, 10.995], [5.279, 3.87, 8.996], [1.9, 4.125, 16.165], [10.352, 9.984, 6.801], [2.517, 2.188, 11.908], [6.224, 0.831, 12.643], [9.738, 0.863, 8.931], [10.37, 3.992, 12.512], [5.798, 6.813, 7.214], [8.84, 5.64, 10.396], [4.536, 1.378, 9.038], [9.944, 0.983, 7.33], [3.575, 8.362, 7.663], [7.376, 8.412, 12.873], [6.461, 5.6, 6.385], [9.516, 3.985, 15.875], [6.073, 9.755, 7.056], [0.968, 1.999, 14.123], [9.519, 5.755, 8.95], [6.605, 8.215, 6.904], [3.15, 3.108, 7.421], [6.627, 10.364, 8.471], [1.504, 2.949, 9.35], [10.481, 7.232, 7.059], [4.195, 0.728, 22.312], [0.638, 4.626, 18.543], [0.693, 7.449, 23.702], [0.69, 8.703, 22.119], [4.206, 7.064, 18.418], [5.942, 4.864, 22.602], [2.407, 9.335, 16.912], [0.695, 5.977, 22.314], [5.941, 3.49, 24.072], [7.689, 8.705, 22.119], [9.442, 4.866, 22.602], [4.194, 2.197, 23.704], [9.666, 1.68, 16.972], [0.592, 3.339, 20.07], [9.505, 0.729, 18.856], [9.398, 4.663, 20.483], [7.692, 5.98, 22.312], [4.444, 9.684, 18.268], [7.643, 1.769, 18.503], [0.696, 3.452, 22.122], [0.997, 1.626, 19.176], [6.055, 7.412, 20.263], [2.505, 5.821, 18.483], [0.697, 8.446, 20.003], [2.402, 0.324, 18.41], [2.444, 1.05, 24.129], [2.442, 3.491, 24.08], [9.473, 7.287, 20.233], [7.617, 3.301, 20.015], [9.438, 1.051, 24.129], [2.444, 6.301, 24.13], [5.947, 4.569, 20.444], [8.049, 7.155, 18.138], [4.206, 8.238, 16.689], [6.112, 8.482, 16.167], [5.942, 8.741, 24.077], [7.693, 0.733, 22.303], [4.193, 5.98, 22.31], [2.333, 7.181, 20.052], [9.44, -0.385, 22.603], [4.337, 3.407, 20.005], [5.941, 6.298, 24.129], [9.442, 6.301, 24.128], [4.199, 8.704, 22.117], [4.19, 3.452, 22.121], [2.442, -0.385, 22.602], [0.553, 7.097, 18.119], [7.737, 9.798, 18.338], [0.692, 0.728, 22.319], [4.339, 8.346, 19.99], [4.194, 7.449, 23.702], [9.409, 9.875, 20.473], [2.443, 8.742, 24.071], [7.692, 2.199, 23.698], [5.8, 0.79, 18.766], [5.958, -0.579, 20.395], [7.693, 3.457, 22.116], [5.947, 1.048, 24.126], [7.692, 7.449, 23.703], [9.441, 3.492, 24.073], [5.945, -0.388, 22.601], [2.467, 4.353, 20.437], [3.864, 1.572, 19.161], [9.439, 5.819, 18.781], [7.683, 8.425, 20.014], [8.06, 4.334, 18.276], [0.692, 2.201, 23.706], [5.967, 2.114, 20.262], [2.443, 4.863, 22.606], [9.438, 8.742, 24.074], [9.614, 8.925, 15.988], [3.774, 4.203, 18.191], [2.436, 9.781, 20.315], [6.004, 2.409, 12.891], [7.802, 2.981, 16.804], [2.46, 5.512, 14.851], [0.885, 8.182, 16.443], [2.682, 6.673, 16.576], [3.583, 2.491, 14.357], [3.785, 8.544, 14.798], [1.43, 7.08, 11.892], [-0.098, 6.951, 13.125], [7.901, 8.53, 16.744], [4.387, 4.706, 15.354], [3.608, 8.447, 12.263], [8.94, 6.142, 14.288], [3.496, 5.938, 13.275], [5.562, 4.226, 13.664], [5.908, 0.289, 11.108], [7.156, 4.134, 15.104], [0.471, 9.746, 18.427], [1.053, 7.092, 14.782], [9.36, 2.181, 20.261], [3.854, 3.039, 16.367], [0.614, 2.604, 15.957]]}, "run_times": ["melt and quench of 2 cells with the learned potential PET-MAD, 64 runs (167 atoms): 2,119 to 5,516 s each on 4 vCPUs (AMD EPYC, Intel Xeon).", "r²SCAN relaxation, 127 runs (167 atoms): 116 to 1,240 s each on 16 vCPUs (AMD EPYC, Intel Xeon).", "HSE06 single point, 4 runs (167 atoms): 439 to 842 s each on 16 vCPUs (AMD EPYC, Intel Xeon)."]}